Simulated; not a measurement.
{"material": "amorphous SiO₂/largely crystalline HfO₂ with an oxide layer of 75% Y and 25% Eu", "family": "dipole layers between amorphous silica and largely crystalline hafnia", "design": {"dopant": "Y", "codopant": "Eu", "share": 25}, "added_cations_1e14_per_cm2": {"Eu": 1.81, "Y": 5.44}, "method": "Learned potentials made this structure. NEP89 quenched the two films, and PET-MAD relaxed them, and then, with every mass set to 25 u, melted the middle of the stack at 5000 K, held it at 3200 K for 4.5 ps, cooled it to 1400 K in 9 ps and then to 100 K, and relaxed it. r²SCAN in VASP at 420 eV (PAW, Γ point, dipole correction) then relaxed it for up to 12 steps, towards 0.12 eV/Å. Atoms tagged 0 stayed where the potentials put them, and those tagged 2 moved as one body. A threshold shift is the vacuum step of a blank, which is the same stack with a layer of HfO₂, less this stack's. The learned potential is poor for open 4f shells, so it melted Y in place of Eu, and only the DFT relaxation tells the two apart. There Eu is trivalent, with its 4f electrons held in the core, so their levels are left out of the gap. Our DFT code has no PAW file of Eu, Gd or Yb with 4f in the core, so VASP calculated these cells. The undoped ones are our DFT code's.", "check_against_measurements": "This method missed its check: for six elements, differences between mean shifts were 0.32 V off, where 0.25 was allowed and predicting no change gives 0.44. That supports a large change's direction, and not its size. The other quantities are unchecked. No measured shift was compared for Eu. Measured with Y alone, in other stacks: −0.14 V for 0.1 nm of its oxide, and −0.22 V for 0.7 nm (Zheng et al., IEEE Transactions on Electron Devices, 2022).", "limits": "There is no silicon channel, gate metal or fixed charge, and the layer was put at the interface by hand. The potentials have no explicit long-range electrostatics. PET-MAD's energies favour large dipoles more than r²SCAN's do, so it probably exaggerates differences between layers. The slab's free faces can set its gap. The melt's height is fixed by an assumed volume for each oxide, which the added thickness mostly repeats.", "note": "This is one small glass. Its step scatters from glass to glass by 0.6 to 1.2 V, depending on the layer, so only the mean of many is a prediction. A state's shares are of its weight inside VASP's PAW spheres, and another division would give other shares.", "zero_of_the_shifts": "The blank only adds HfO₂ to HfO₂, which should shift nothing, yet its vacuum step lies 0.26 ± 0.05 V from that of the stack with no layer, for an unknown cause. So the zero of these shifts is unsure by about that much, and those from the blank were mostly more negative than the measured ones.", "threshold_shift_of_all_cells_V": {"mean": -0.601, "standard_error": 0.073, "cells": 128, "mean_from_the_stack_with_no_layer": -0.336}, "r2SCAN": {"vacuum_step_hafnia_less_silica_eV": -0.442, "slab_gap_eV": 3.845, "highest_filled_state_shares": {"O": 0.94, "Si": 0.0, "Hf": 0.06, "Eu": 0.0, "Y": 0.0}, "lowest_empty_state_shares": {"O": 0.18, "Si": 0.07, "Hf": 0.0, "Eu": 0.01, "Y": 0.74}, "threshold_shift_V": -1.943, "largest_force_left_eV_per_angstrom": 0.071, "dopants": {"Eu": {"effective_coordination_number": 4.31, "oxygen_bond_angstrom": 2.267, "share_of_its_oxygens_on_Si": 0.44, "share_of_its_oxygens_on_Hf": 0.44}, "Y": {"effective_coordination_number": 4.81, "oxygen_bond_angstrom": 2.288, "share_of_its_oxygens_on_Si": 0.71, "share_of_its_oxygens_on_Hf": 0.33}}, "Si_O_Si_bridges": 39, "oxygens_on_one_Si": 18, "O_O_bonds": 0}, "structure_from_the_learned_potentials": {"cell_angstrom": [10.5, 10.5, 29.0], "elements": "O Si Si Si O O O Si O O O Si Si O Si O Si Si Si O Si O O Si O O O Si Si O O O O O Si O O Si O O Si O O O O Si O O Si O O O O Si O Si O O O Si Si O O Si O O O O O O O O Hf O O Hf O O O O Hf O O Hf Hf O Hf O O O Hf O Hf O O O O O Hf O Hf O O O Hf O O Hf O O Hf Hf O O Hf O O O O Hf Hf O O O O Hf O Hf O O Hf O O O Hf O O O Hf O Hf O O Hf Eu O Y O O Y Y Y O O O O O Eu Y O O O Y O", "tags": "11100011111001000110111001011001110001011000001100101011000001110010000121212211121221122211111221212111221211112122221122111122221211222222112111111111111111111111", "positions_angstrom": [[4.89, 10.434, 14.268], [3.581, 2.604, 10.891], [7.244, 9.047, 9.755], [1.159, 3.825, 5.832], [6.919, 7.622, 5.848], [6.469, 1.469, 6.069], [10.314, 4.164, 9.775], [0.676, 3.667, 11.098], [9.418, 1.5, 14.314], [7.876, 10.384, 10.546], [5.786, 8.055, 15.734], [8.874, 3.632, 6.158], [10.361, 4.846, 8.333], [1.966, 2.726, 10.632], [3.841, 4.795, 5.636], [1.033, 4.197, 7.419], [7.846, 0.888, 6.747], [8.199, 1.335, 9.756], [4.207, 10.018, 9.991], [4.77, 3.497, 5.237], [6.913, 7.012, 12.004], [9.821, 1.232, 9.639], [0.961, 8.262, 12.252], [8.081, 8.376, 6.732], [1.217, 0.791, 8.069], [5.674, 9.372, 9.902], [1.856, 8.238, 7.25], [1.074, 5.091, 15.624], [0.389, 0.076, 9.257], [8.982, 2.022, 6.451], [10.392, 9.069, 8.702], [9.074, 9.325, 14.391], [3.348, 9.036, 10.973], [6.246, 5.674, 11.326], [2.26, 1.358, 6.966], [3.602, 4.779, 7.235], [3.718, 9.927, 8.459], [9.069, 2.65, 13.228], [2.317, 4.683, 5.044], [7.562, 2.804, 9.92], [3.445, 9.76, 14.256], [7.567, 8.204, 8.291], [1.594, 2.268, 5.817], [10.159, 4.002, 5.206], [4.715, 6.122, 5.314], [6.066, 3.047, 6.12], [4.004, 3.264, 12.288], [4.116, 1.099, 10.506], [0.318, 7.854, 7.725], [0.245, 6.421, 8.499], [1.206, 10.347, 10.623], [8.157, 9.908, 6.19], [2.434, 10.28, 13.047], [4.162, 3.597, 8.178], [7.459, 2.298, 12.998], [5.156, 7.463, 14.353], [7.372, 3.883, 5.596], [3.384, 2.216, 7.778], [7.768, 0.681, 8.332], [3.17, 9.232, 7.083], [5.41, 7.195, 6.324], [4.314, 3.744, 9.768], [7.623, 7.857, 10.823], [1.935, 9.412, 11.729], [5.585, 6.609, 7.839], [2.811, 0.039, 6.19], [3.607, 8.057, 14.227], [9.612, 7.793, 6.604], [8.996, 4.578, 7.48], [4.389, 8.449, 6.392], [5.712, 3.369, 7.692], [6.859, 4.486, 15.715], [4.304, 10.47, 23.528], [4.628, 1.68, 19.952], [5.777, 10.472, 22.143], [3.464, 0.031, 19.771], [3.012, 8.728, 23.9], [8.297, 6.97, 21.948], [4.634, 0.092, 17.903], [7.021, 8.705, 20.425], [2.059, 7.719, 16.392], [8.3, 3.471, 21.95], [6.976, 1.481, 16.212], [4.305, 3.471, 23.53], [6.889, 5.224, 22.434], [4.435, 8.67, 19.695], [0.73, 5.052, 18.563], [5.772, 6.972, 22.14], [0.206, 1.721, 23.951], [0.205, 8.722, 23.953], [6.039, 1.585, 18.114], [9.364, 5.578, 19.274], [0.858, 1.748, 18.527], [7.39, 1.704, 20.043], [1.84, 5.245, 20.271], [3.051, 10.472, 21.942], [5.452, 8.72, 23.956], [1.902, 8.785, 20.333], [9.557, 3.471, 23.531], [8.037, 6.405, 13.003], [1.638, 5.226, 22.429], [1.989, 0.016, 18.347], [10.165, 3.243, 19.213], [10.108, 2.786, 11.986], [1.642, 1.723, 22.427], [0.521, 6.974, 22.138], [4.763, 3.167, 17.959], [6.892, 1.721, 22.436], [4.256, 5.371, 19.366], [10.049, 0.344, 19.319], [5.493, 8.716, 17.757], [7.926, 6.954, 19.795], [5.777, 3.472, 22.144], [7.03, 5.16, 20.334], [1.641, 8.724, 22.426], [0.526, 10.473, 22.137], [0.203, 5.223, 23.953], [5.45, 5.222, 23.956], [10.35, 4.648, 16.61], [3.507, 3.43, 19.684], [9.554, 6.972, 23.53], [8.303, 10.465, 21.95], [9.297, 8.423, 19.442], [1.287, 4.939, 11.846], [2.18, 5.623, 16.708], [8.197, 10.252, 19.816], [3.049, 3.474, 21.946], [9.559, 10.469, 23.53], [8.263, 5.224, 23.904], [8.266, 1.724, 23.905], [0.562, 9.06, 18.834], [3.009, 5.227, 23.9], [2.05, 1.735, 20.299], [2.395, 9.724, 15.518], [6.89, 8.722, 22.434], [3.045, 6.981, 21.944], [0.524, 3.474, 22.138], [3.013, 1.724, 23.899], [4.302, 6.973, 23.529], [5.453, 1.721, 23.956], [3.166, 7.033, 19.691], [10.401, 1.583, 16.787], [8.263, 8.721, 23.906], [8.34, 3.663, 19.836], [2.963, 4.944, 13.162], [8.981, 4.032, 14.072], [6.804, 4.489, 13.63], [4.914, 5.854, 14.152], [6.633, 7.049, 18.259], [9.869, 7.553, 13.496], [7.125, 0.354, 14.384], [8.664, 3.111, 16.169], [7.427, 3.453, 18.091], [7.088, 10.125, 18.183], [5.965, 7.936, 12.976], [1.699, 4.058, 14.598], [1.378, 7.12, 18.478], [5.816, 5.016, 17.532], [0.234, 0.034, 15.326], [0.404, 8.8, 16.82], [3.715, 7.671, 17.526], [0.839, 6.603, 14.902], [6.597, 4.895, 9.316], [2.045, 3.424, 18.287]]}, "structure_after_r2SCAN": {"cell_angstrom": [10.5, 10.5, 29.0], "elements": "O Si Si Si O O O Si O O O Si Si O Si O Si Si Si O Si O O Si O O O Si Si O O O O O Si O O Si O O Si O O O O Si O O Si O O O O Si O Si O O O Si Si O O Si O O O O O O O O Hf O O Hf O O O O Hf O O Hf Hf O Hf O O O Hf O Hf O O O O O Hf O Hf O O O Hf O O Hf O O Hf Hf O O Hf O O O O Hf Hf O O O O Hf O Hf O O Hf O O O Hf O O O Hf O Hf O O Hf Eu O Y O O Y Y Y O O O O O Eu Y O O O Y O", "tags": "11100011111001000110111001011001110001011000001100101011000001110010000121212211121221122211111221212111221211112122221122111122221211222222112111111111111111111111", "positions_angstrom": [[5.073, 10.248, 13.986], [3.732, 2.627, 10.874], [7.312, 9.037, 9.75], [1.159, 3.825, 5.832], [6.919, 7.622, 5.848], [6.469, 1.469, 6.069], [10.388, 4.143, 9.763], [0.78, 3.632, 11.066], [9.649, 1.15, 14.099], [7.914, 10.374, 10.546], [6.146, 8.034, 15.54], [8.874, 3.632, 6.158], [10.361, 4.846, 8.333], [2.125, 2.775, 10.603], [3.841, 4.795, 5.636], [1.033, 4.197, 7.419], [7.846, 0.888, 6.747], [8.217, 1.337, 9.757], [4.295, 10.036, 9.96], [4.77, 3.497, 5.237], [7.148, 6.886, 11.884], [9.835, 1.2, 9.627], [1.181, 8.001, 12.053], [8.081, 8.376, 6.732], [1.217, 0.791, 8.069], [5.742, 9.358, 9.86], [1.856, 8.238, 7.25], [1.464, 4.732, 15.425], [0.411, 0.058, 9.266], [8.982, 2.022, 6.451], [10.392, 9.069, 8.702], [9.44, 8.894, 14.155], [3.466, 9.051, 10.951], [6.303, 5.676, 11.184], [2.26, 1.358, 6.966], [3.602, 4.779, 7.235], [3.718, 9.927, 8.459], [9.278, 2.334, 13.053], [2.317, 4.683, 5.044], [7.606, 2.82, 9.888], [3.672, 9.516, 14.107], [7.567, 8.204, 8.291], [1.594, 2.268, 5.817], [10.159, 4.002, 5.206], [4.715, 6.122, 5.314], [6.066, 3.047, 6.12], [4.233, 3.305, 12.227], [4.235, 1.116, 10.464], [0.318, 7.854, 7.725], [0.245, 6.421, 8.499], [1.242, 10.283, 10.627], [8.157, 9.908, 6.19], [2.441, 10.054, 13.082], [4.162, 3.597, 8.178], [7.679, 1.996, 12.798], [5.506, 7.34, 14.223], [7.372, 3.883, 5.596], [3.384, 2.216, 7.778], [7.768, 0.681, 8.332], [3.17, 9.232, 7.083], [5.41, 7.195, 6.324], [4.371, 3.788, 9.745], [7.79, 7.809, 10.726], [2.015, 9.295, 11.66], [5.585, 6.609, 7.839], [2.811, 0.039, 6.19], [3.927, 7.822, 13.963], [9.612, 7.793, 6.604], [8.996, 4.578, 7.48], [4.389, 8.449, 6.392], [5.712, 3.369, 7.692], [7.162, 4.078, 15.484], [4.81, 10.125, 23.245], [5.067, 1.333, 19.728], [6.282, 10.126, 21.86], [3.886, -0.301, 19.516], [3.517, 8.383, 23.617], [8.802, 6.624, 21.665], [5.048, -0.237, 17.701], [7.47, 8.362, 20.144], [2.457, 7.37, 16.262], [8.806, 3.125, 21.666], [7.292, 1.121, 15.984], [4.81, 3.126, 23.247], [7.394, 4.878, 22.151], [4.864, 8.328, 19.443], [1.166, 4.691, 18.316], [6.277, 6.627, 21.857], [0.711, 1.375, 23.668], [0.71, 8.377, 23.67], [6.446, 1.263, 17.918], [9.8, 5.236, 18.975], [1.283, 1.405, 18.232], [7.841, 1.371, 19.819], [2.265, 4.894, 20.0], [3.557, 10.127, 21.659], [5.958, 8.374, 23.673], [2.369, 8.456, 20.077], [10.062, 3.125, 23.248], [8.275, 6.119, 12.753], [2.144, 4.88, 22.146], [2.411, -0.323, 18.101], [10.604, 2.904, 18.937], [10.322, 2.572, 11.844], [2.147, 1.378, 22.144], [1.026, 6.629, 21.855], [5.16, 2.818, 17.756], [7.397, 1.376, 22.153], [4.673, 5.013, 19.194], [10.478, 0.025, 19.043], [5.94, 8.423, 17.609], [8.398, 6.624, 19.522], [6.282, 3.127, 21.86], [7.506, 4.834, 20.06], [2.146, 8.378, 22.143], [1.031, 10.128, 21.854], [0.708, 4.877, 23.67], [5.955, 4.877, 23.673], [10.708, 4.297, 16.353], [3.923, 3.064, 19.438], [10.06, 6.626, 23.247], [8.808, 10.12, 21.667], [9.746, 8.108, 19.235], [1.266, 4.933, 11.869], [2.517, 5.254, 16.564], [8.648, 9.922, 19.569], [3.555, 3.128, 21.663], [10.065, 10.124, 23.246], [8.768, 4.878, 23.621], [8.771, 1.378, 23.622], [0.991, 8.746, 18.617], [3.515, 4.882, 23.616], [2.496, 1.392, 20.021], [2.764, 9.359, 15.446], [7.395, 8.376, 22.15], [3.55, 6.636, 21.661], [1.029, 3.128, 21.855], [3.518, 1.379, 23.616], [4.807, 6.628, 23.246], [5.958, 1.376, 23.673], [3.611, 6.691, 19.446], [10.81, 1.231, 16.511], [8.768, 8.376, 23.623], [8.786, 3.33, 19.562], [3.168, 5.103, 13.018], [9.219, 3.728, 13.884], [7.019, 4.193, 13.436], [5.336, 5.73, 14.084], [7.115, 6.751, 17.985], [10.197, 7.093, 13.299], [7.355, -0.008, 14.169], [9.004, 2.737, 15.937], [7.823, 3.078, 17.858], [7.51, 9.832, 17.964], [6.34, 7.879, 12.9], [2.138, 3.773, 14.363], [1.837, 6.816, 18.263], [6.166, 4.731, 17.304], [0.55, -0.36, 15.055], [0.776, 8.437, 16.634], [4.202, 7.24, 17.281], [1.345, 6.271, 14.681], [6.624, 4.973, 9.205], [2.471, 3.062, 18.024]]}, "run_times": ["melt and quench of 2 cells with the learned potential PET-MAD, 64 runs (164 atoms): 2,312 to 5,777 s each on 4 vCPUs (AMD EPYC, Intel Xeon).", "r²SCAN relaxation in VASP, 128 runs (164 atoms): 1,114 to 4,416 s each on 16 vCPUs (AMD EPYC, Intel Xeon).", "HSE06 single point in VASP, 4 runs (164 atoms): 1,417 to 2,151 s each on 16 vCPUs (AMD EPYC)."]}